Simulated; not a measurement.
{"formula": "Pr3TiSb5", "space_group": "P6_3/mcm", "property": "Mössbauer parameters", "of": {"nucleus": "121Sb"}, "method": {"name": "r²SCAN+rVV10", "program": "our DFT code", "known_error": "In our tests its isomer shifts missed 16 measured ones by 0.5 mm/s on average, and its quadrupole couplings missed 83 measured ones of various elements, three of them Sb's, by 10% in the median."}, "notes": ["The parameters are for atoms at rest. Velocities are for the γ ray of 37.13 keV. The coupling is eQVzz, for the ground level's tabulated quadrupole moment Q of −543 mb (Stone, IAEA, INDC(NDS)-0833, 2021). A site's number counts its element's sites in the structure's order.", "The isomer shift is against InSb, from the density at the nucleus by a straight line that is fitted to the measured shifts of 16 sites. In our tests that line put InSb itself at +0.47 mm/s, and not at zero. How well it ranks similar crystals hasn't been tested. Any hyperfine field from the 4f moments of Pr is left out.", "Spin–orbit coupling is left out, which can move the gradients at and beside Sb. In our tests it moved some heavy elements' by next to nothing, and Bi's in Bi₂Se₃ by over half.", "The remaining notes are on the crystal's structure and ground state.", "Pr is calculated as trivalent, with its 4f electrons held in the core, so their moment and levels are left out. Its PAW file is pslibrary's, regenerated with an added f projector that was set by agreement with VASP.", "The ground state's values with spin–orbit coupling are our DFT code's without it, plus the changes that VASP finds in r²SCAN, since our DFT code can't add it with our PAW files that hold 4f electrons in the core."], "structure": {"cell": {"a": 9.49, "c": 6.231}, "sites": [["Pr", "6g", 0.3817, 0, 0.25], ["Ti", "2b", 0, 0, 0], ["Sb", "4d", "1/3", "2/3", 0], ["Sb", "6g", 0.7488, 0, 0.25]], "relaxed_in": "r²SCAN+rVV10", "starting_structure": "a measured one from the Crystallography Open Database"}, "values": {"sites": {"Sb1": {"isomer_shift_mm_per_s": -0.15, "quadrupole_coupling_mm_per_s": -14.34, "Vzz_1e21_V_per_m2": 32.7, "asymmetry": 0, "Vzz_axis": "along c (towards a neighbouring Sb)"}, "Sb2": {"isomer_shift_mm_per_s": 0.55, "quadrupole_coupling_mm_per_s": -3.48, "Vzz_1e21_V_per_m2": 7.95, "asymmetry": 0.35, "Vzz_axis": "along c"}}, "mean_isomer_shift_mm_per_s": 0.27}, "ground_state": {"method": "r²SCAN+rVV10", "program": "our DFT code", "energy_above_hull_meV_per_atom": 25, "magnetic_order_without_4f_moments": "none"}, "notes_on_the_results": {"notes": ["By Löwdin's projections, Sb1's valence shell holds 1.62 s and 3.60 p electrons, of which the p orbital along the axis of Vzz holds 0.98 electrons, and the two across it 1.31 each on average; Sb2's valence shell holds 1.59 s and 3.73 p electrons, of which the p orbital along the axis of Vzz holds 1.21 electrons, and the two across it 1.26 each on average. These counts move charge from anions to cations, so they compare only between sites with like neighbours, and to about 0.03 electron. In our tests such counts followed large changes of a gradient, but not always those of about 10%. In a few test crystals an s electron was worth about −19 mm/s of shift, and a p electron +1."]}, "run_times": {"this_property": ["Our DFT code, r²SCAN+rVV10 single point with electric field gradients, 2 runs (18 atoms): 22 s (216 k-points) and 24 s (490 k-points) on 16 vCPUs (AMD EPYC).", "Our DFT code, r²SCAN+rVV10 single point (18 atoms, 216 k-points): 25 s on 16 vCPUs (AMD EPYC).", "Together these used 19 vCPU-minutes."]}}